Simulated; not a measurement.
{"subject": "Si with Al on 0.463% of the Si sites (2.3×10²⁰ cm⁻³)", "series": ["Dopants on 0.463% of the Si sites of Si (2.3×10²⁰ cm⁻³)", "Al in Si"], "host": {"name": "Si", "space_group": "Fd-3m", "conventional_vectors_ang": {"a": [5.444, 0.0, 0.0], "b": [0.0, 5.444, 0.0], "c": [0.0, 0.0, 5.444]}, "about": "Its lattice was relaxed beforehand in our DFT code, with r²SCAN.", "conduction_edge_at": "0.83 of the way from Γ to X", "valence_edge_at": "Γ"}, "cell": {"about": "One neutral dopant in a periodic cell with the undoped lattice, so the dopants form an ordered array, all of them substitutional, with no pairs, clusters or compensating defects. It doesn't show whether so much can be dissolved, or how much of it would be active in a real sample. In particular, one neutral dopant can't form a negative DX centre by taking another's electron.", "formula": "Si215Al", "nearest_dopants_apart_ang": 16.3, "vectors_ang": [[16.333, 0.0, 0.0], [0.0, 16.333, 0.0], [0.0, 0.0, 16.333]]}, "structure": {"method": "r²SCAN in VASP 6.6.1 (our patched build), on a k-mesh of 3×3×3, through Γ, with our own optimiser. PBEsol first relaxed 6 starts with no symmetry in a cell of 64 atoms: the dopant on its site, with its neighbours moved out or in, with a bond broken in either of two ways, and shaken. r²SCAN then relaxed the lowest few there, each with the symmetry that it nearly had, and the best once more with no symmetry and a bond stretched. The lowest, and up to three others that might be lower at this concentration, were then relaxed in this cell. A form with less symmetry is taken only if it's lower by about 0.03 eV. In r²SCAN, a dopant whose valence differs from the replaced atom's began with a moment, and unless one is given lost it, or was lower without it. A hybrid's own relaxation, which wasn't run, might trap a carrier that this leaves free.", "site": "Si site, beside 4 Si", "point_group": "-43m", "keeps_the_site's_symmetry": true, "dopant's_move_ang": 0.0, "bonds_ang": ["Si 2.418", "Si 2.418", "Si 2.418", "Si 2.418"], "the_replaced_atom's_bonds_ang": ["Si 2.357", "Si 2.357", "Si 2.357", "Si 2.357"], "atoms_near_the_dopant_ang": ["Al 0.000 0.000 0.000", "Si -1.396 -1.396 -1.396", "Si -1.396 1.396 1.396", "Si 1.396 -1.396 1.396", "Si 1.396 1.396 -1.396", "Si -0.015 2.734 2.734", "Si 0.016 2.734 -2.734", "Si 0.016 -2.734 2.734", "Si -0.015 -2.734 -2.734", "Si 2.734 -0.015 2.734", "Si 2.734 0.016 -2.734", "Si 2.734 2.734 -0.015", "Si 2.734 -2.734 0.016", "Si -2.734 0.016 2.734", "Si -2.734 -0.015 -2.734", "Si -2.734 2.734 0.015", "Si -2.734 -2.734 -0.015"]}, "lattice_strain": {"method": "r²SCAN in VASP 6.6.1 (our patched build): the doped cell's stress, less the undoped cell's and corrected for the plane waves' cutoff and the forces left on its atoms, over the host's stiffness. This is the strain that would free the cell, to first order, averaged over the dopant's orientations. It includes the free carriers' own effect. The bands below are at the undoped lattice, and the gap's further change is the undoped host's under this strain, in r²SCAN.", "known_error": "Against measured lattices, for 17 dopants in Si, Ge, diamond, GaAs, GaSb and two oxides, the median error in the strain over the dopants' density was 0.25 Å³, or 9%, with every sign right, which passed our check. In those oxides, Nb's in SrTiO₃ was 1% too large, and Sn's in In₂O₃ 37% too small. It has no layered host.", "mean_linear_strain_percent": 0.041, "linear_strain_over_the_dopants'_density_ang3": 1.77, "gap's_further_change_eV": 0.002}, "bands": {"method": "Each method is a self-consistent run in VASP 6.6.1 (our patched build) on the structure above, with a Gaussian smearing of 0.08 eV and no spin–orbit coupling. Our own script unfolds its orbitals by projecting them on the host's Bloch states. A doped cell's band edge is where most of the weight of the host's edge state has gone, so the dopant's own states may lie in the gap beyond it. Where the dopant splits degenerate states, an edge or valley is the mean of those that fold onto one k-point of the cell. Changes are from the same cell with no dopant, and an edge's own shift is against the mean potential at the cores of the host's atoms beyond the dopant's neighbours. A share on an atom is that of the weight within all the atoms' spheres. Carriers count as free where over half of their orbital (or 35%, if that gives a whole number of them) lies on the host's few states nearest the edge, or nearly all on its nearest dozen, and the edge itself holds some. Two filled orbitals that share one such state evenly count as one. The plane waves reach 330 eV, with the PAW files Al_GW and Si_GW. The undoped host's Fermi surface for that many carriers comes from fine k-meshes of its primitive cell, in the same method, at 0 K, and gives the rigid bands' values. The unfolded band's shift and slope at 4 pairs of k-points then give the values with the dopant, and those with the same carriers in a uniform background in its place. Those points lie away from the array's Bragg planes, on HSE06's surface for the nearest of 0.5, 1, 2 or 3 carriers in the cell. An ordered array also slows an orbital just by mixing in the host's states that it folds nearby, as a random alloy wouldn't. So the slope is divided by that which the same mixture of up to 14 of the nearest would have in the rigid bands. The Fermi level and the edges keep the array's repulsion between those states, except among nearly level ones, whose mean is taken. The optical mass is ne²/ε₀ωp², with ωp unscreened, so a measured plasma edge lies lower by about √ε∞. It has no enhancement by phonons. None of these functionals has the carriers' dynamical screening, which narrows a real doped crystal's gap, and only the hybrid has part of their exchange. The array folds host states near the valence edge onto each other, and the dopant's self-consistent potential mixes them. The scattering potential is the root-mean-square matrix element between those that first become nearly level, about 0.12 eV from the edge and 0.39 Å⁻¹ apart, times the cell's volume. Where a second band is nearly level at the same wavevector, the mean includes the element with it too, which may be zero by symmetry. In the Born approximation the rate of scattering between them goes as its square. It isn't a mobility, and says nothing of scattering between other states. It's left out where the dopant mixes them strongly with further levels.", "known_error": "The masses missed our check against measured plasma energies: for 10 pairs of host and dopant, HSE06's median error was 32%, and the meta-GGAs' 19 to 34%. In HSE06, Mo in In₂O₃ got no mass, and counts as a miss. P in Ge was within 1%, Sn in In₂O₃ about 10% too light, C in GaAs 45% too heavy, and Nb in SrTiO₃ 65% too light. Two labs' masses for Al in ZnO themselves differ by a factor of 1.8. The rise of the absorption edge, or of the Fermi level over the valence edge, missed our check: for 10 donors in oxides and GaN, HSE06's was always above the measured one, by a median of 0.24 eV, or 82%, and the meta-GGAs' by 0.23 to 0.29 eV. It had the right order in 39 of the 41 pairs of one lab's samples that differ by over 0.05 eV. The gap's narrowing by carriers missed our check: for Si in β-Ga₂O₃ and Zn in GaAs, HSE06 gave only about 12% of that inferred from measurements, and the meta-GGAs about 5%. In our tests on F in ZnO and Al in Si, a cutoff of 620 eV with finer grids moved the meta-GGAs' change of gap, Fermi level and mass by at most 1%. For Al in 54 atoms of Si, a finer k-mesh moved HSE06's by 3%, 1% and under 1%. The array's shape matters. For 147 dopants in two shapes of cell, scaled to one concentration, r²SCAN's change of gap differed by a median of 0.012 eV (28% of it), and for one in ten by over 0.04 eV, or more than its own size. Between two shapes of cell, for 120 donors and acceptors in r²SCAN, the dopant's effect on the Fermi level differed by a median of 0.006 eV (2% of its depth), and for one in ten by over 0.04 eV (9%). Its effect on the mass differed by under 4% of the mass for nine in ten.", "r²SCAN, a meta-GGA": {"k_mesh": "3×3×3, through Γ", "spin": "It was run without spin.", "outcome": "Each dopant gives 1 free hole to the host's valence band, or 2.3×10²⁰ cm⁻³.", "undoped_gap_eV": 0.779, "gap_change_eV": -0.033, "conduction_edge": {"shift_eV": 0.016, "weight_kept_percent": 99, "on_the_dopant_percent": 0.2}, "valence_edge": {"shift_eV": 0.049, "weight_kept_percent": 95, "on_the_dopant_percent": 1.5}, "free_holes": {"with_the_dopant": {"fermi_level_below_the_valence_edge_eV": 0.11, "fermi_level_below_the_conduction_edge_eV": 0.857, "optical_mass_in_electron_masses": 0.335, "unscreened_plasma_energy_eV": 0.972}, "undoped_in_a_uniform_background": {"gap_change_eV": 0.005, "fermi_level_below_the_valence_edge_eV": 0.118, "optical_mass_in_electron_masses": 0.323, "unscreened_plasma_energy_eV": 0.99}, "undoped_with_rigid_bands": {"fermi_level_below_the_valence_edge_eV": 0.118, "optical_mass_in_electron_masses": 0.323, "unscreened_plasma_energy_eV": 0.99, "states_at_the_fermi_level_per_eV_cm3": 3e+21}, "rigid_bands'_change_with_spin_orbit_coupling": {"fermi_level's_depth_eV": 0.015, "optical_mass_percent": 5}}, "band_at_the_fermi_surface": {"slope_over_the_undoped_band's": 0.96, "at_each_pair_of_k_points": [0.96, 0.97, 0.96, 0.96], "with_only_the_seven_nearest_put_down_to_the_array": 0.95, "with_the_array's_own_slowing": 0.93, "weight_kept_percent": 89, "on_the_dopant_percent": 1.9, "mostly_in_its_shell": "p", "on_the_replaced_atom_when_undoped_percent": 0.5}, "scattering_potential_for_holes_eV_ang3": 110.0}, "TASK, a meta-GGA made for band gaps": {"k_mesh": "3×3×3, through Γ", "spin": "It was run without spin.", "outcome": "Each dopant gives 1 free hole to the host's valence band, or 2.3×10²⁰ cm⁻³.", "undoped_gap_eV": 1.024, "gap_change_eV": -0.035, "conduction_edge": {"shift_eV": 0.017, "weight_kept_percent": 99, "on_the_dopant_percent": 0.3}, "valence_edge": {"shift_eV": 0.053, "weight_kept_percent": 95, "on_the_dopant_percent": 1.4}, "free_holes": {"with_the_dopant": {"fermi_level_below_the_valence_edge_eV": 0.125, "fermi_level_below_the_conduction_edge_eV": 1.114, "optical_mass_in_electron_masses": 0.306, "unscreened_plasma_energy_eV": 1.02}, "undoped_in_a_uniform_background": {"gap_change_eV": 0.005, "fermi_level_below_the_valence_edge_eV": 0.133, "optical_mass_in_electron_masses": 0.296, "unscreened_plasma_energy_eV": 1.03}, "undoped_with_rigid_bands": {"fermi_level_below_the_valence_edge_eV": 0.133, "optical_mass_in_electron_masses": 0.296, "unscreened_plasma_energy_eV": 1.03, "states_at_the_fermi_level_per_eV_cm3": 2.7e+21}}, "band_at_the_fermi_surface": {"slope_over_the_undoped_band's": 0.97, "at_each_pair_of_k_points": [0.97, 0.97, 0.97, 0.97], "with_only_the_seven_nearest_put_down_to_the_array": 0.96, "with_the_array's_own_slowing": 0.94, "weight_kept_percent": 90, "on_the_dopant_percent": 1.7, "mostly_in_its_shell": "p", "on_the_replaced_atom_when_undoped_percent": 0.5}, "scattering_potential_for_holes_eV_ang3": 120.0}, "LAK, a meta-GGA made for gaps and bonding": {"k_mesh": "3×3×3, through Γ", "spin": "It was run without spin.", "outcome": "Each dopant gives 1 free hole to the host's valence band, or 2.3×10²⁰ cm⁻³.", "undoped_gap_eV": 1.137, "gap_change_eV": -0.039, "conduction_edge": {"shift_eV": 0.017, "weight_kept_percent": 99, "on_the_dopant_percent": 0.3}, "valence_edge": {"shift_eV": 0.056, "weight_kept_percent": 94, "on_the_dopant_percent": 1.8}, "free_holes": {"with_the_dopant": {"fermi_level_below_the_valence_edge_eV": 0.107, "fermi_level_below_the_conduction_edge_eV": 1.205, "optical_mass_in_electron_masses": 0.356, "unscreened_plasma_energy_eV": 0.942}, "undoped_in_a_uniform_background": {"gap_change_eV": 0.005, "fermi_level_below_the_valence_edge_eV": 0.117, "optical_mass_in_electron_masses": 0.339, "unscreened_plasma_energy_eV": 0.966}, "undoped_with_rigid_bands": {"fermi_level_below_the_valence_edge_eV": 0.117, "optical_mass_in_electron_masses": 0.339, "unscreened_plasma_energy_eV": 0.966, "states_at_the_fermi_level_per_eV_cm3": 3e+21}}, "band_at_the_fermi_surface": {"slope_over_the_undoped_band's": 0.95, "at_each_pair_of_k_points": [0.95, 0.95, 0.95, 0.95], "with_only_the_seven_nearest_put_down_to_the_array": 0.94, "with_the_array's_own_slowing": 0.91, "weight_kept_percent": 87, "on_the_dopant_percent": 2.3, "mostly_in_its_shell": "p", "on_the_replaced_atom_when_undoped_percent": 0.5}, "scattering_potential_for_holes_eV_ang3": 120.0}, "no_result": {"HSE06": "It wasn't run in this cell."}, "agreement": "The methods agree on the number of free carriers. At the undoped lattice the gap narrows in r²SCAN, TASK and LAK. Against the rigid bands', the optical mass changes by no more than 8% in r²SCAN, TASK and LAK."}, "run_times": ["PBEsol relaxation of a doped cell in VASP, 6 runs (64 atoms): 161 to 287 s each on 8 vCPUs (AMD EPYC, Intel Xeon).", "r²SCAN relaxation of a doped cell in VASP (64 atoms): 528 s on 16 vCPUs (AMD EPYC).", "r²SCAN relaxation of a doped cell in VASP, 2 runs (64 to 216 atoms): 911 to 3,076 s each on 32 vCPUs (AMD EPYC).", "r²SCAN bands of the doped cell in VASP (216 atoms): 1,639 s on 32 vCPUs (Intel Xeon).", "r²SCAN bands of the undoped cell in VASP (216 atoms): 1,856 s on 32 vCPUs (AMD EPYC).", "r²SCAN bands of the undoped cell with carriers in a uniform background in VASP (216 atoms): 2,187 s on 32 vCPUs (AMD EPYC).", "TASK bands of the doped cell in VASP (216 atoms): 5,175 s on 32 vCPUs (AMD EPYC).", "TASK bands of the undoped cell in VASP (216 atoms): 2,590 s on 32 vCPUs (Intel Xeon).", "TASK bands of the undoped cell with carriers in a uniform background in VASP (216 atoms): 3,248 s on 32 vCPUs (AMD EPYC).", "LAK bands of the doped cell in VASP (216 atoms): 3,463 s on 32 vCPUs (AMD EPYC).", "LAK bands of the undoped cell in VASP (216 atoms): 1,967 s on 32 vCPUs (AMD EPYC).", "LAK bands of the undoped cell with carriers in a uniform background in VASP (216 atoms): 4,100 s on 32 vCPUs (AMD EPYC).", "r²SCAN stress of the doped cell in VASP (216 atoms): 2,891 s on 32 vCPUs (AMD EPYC).", "r²SCAN stress of the undoped cell in VASP (216 atoms): 1,795 s on 32 vCPUs (AMD EPYC)."]}